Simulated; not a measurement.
{"formula": "Na2ZnS2", "space_group": "Ibam", "property": "Seebeck coefficient against doping and temperature", "of": {"carriers": "holes"}, "method": {"name": "Boltzmann equation at a constant relaxation time, on HSE06's bands with spin–orbit coupling, as our own script fitted them to its levels and r²SCAN's", "program": "The DFT code and BoltzTraP2 26.3.1", "known_error": "In our only tests with gaps over 1 eV in r²SCAN, on three oxides and TiCoSb, whose gaps reach 2.2 eV, it fell short of all 14 measured coefficients, typically by a third."}, "notes": ["BoltzTraP2 interpolated the bands from 110 k-points that symmetry leaves distinct, and misses further points near the edges by about 1 meV.", "Each mass is that of one parabolic band with as many holes and the same conductivity or Seebeck coefficient.", "The values without an axis are for grains of all orientations side by side.", "While one sign of carrier conducts, the coefficient depends on how the relaxation time changes with energy, and not on its length. The second set of values has scattering in proportion to the density of states, which in doped crystals missed measurements by more, nearly always falling short, and sometimes had the wrong sign.", "Doping only moves the Fermi level in the static crystal's bands, which is crude at 10²¹ per cm³. Phonon drag and polarons are left out, and whether the crystal can be so doped or so heated isn't calculated.", "The remaining notes are on the crystal's structure and ground state.", "The gap in r²SCAN is typically 20 to 30% too narrow, by our tests."], "caution": "Some of these results are doubtful; see the notes after them.", "values": {"net_doping_per_cm3": [1e+18, 1e+19, 1e+20, 1e+21], "seebeck_coefficient_microvolt_per_K": {"300 K": [623, 426, 239, 90], "600 K": [730, 531, 336, 157], "900 K": [785, 587, 389, 200]}, "seebeck_coefficient_with_scattering_by_density_of_states_microvolt_per_K": {"300 K": [512, 318, 154, 33], "600 K": [640, 442, 250, 81], "900 K": [706, 508, 312, 128]}, "seebeck_coefficient_by_axis_microvolt_per_K": {"a": {"300 K": [638, 441, 253, 105], "600 K": [750, 552, 356, 176], "900 K": [803, 604, 407, 215]}, "b": {"300 K": [619, 423, 238, 90], "600 K": [730, 532, 336, 158], "900 K": [784, 586, 389, 198]}, "c": {"300 K": [616, 419, 231, 78], "600 K": [714, 516, 320, 140], "900 K": [770, 572, 375, 186]}}, "conductivity_over_relaxation_time_1e18_per_ohm_m_s": {"300 K": [0.017, 0.17, 1.7, 14], "600 K": [0.014, 0.14, 1.3, 12], "900 K": [0.01, 0.1, 1.0, 9.0]}, "conductivity_over_relaxation_time_by_axis_1e18_per_ohm_m_s": {"a": {"300 K": [0.012, 0.12, 1.3, 12], "600 K": [0.011, 0.11, 1.1, 11], "900 K": [0.0095, 0.095, 0.94, 8.8]}, "b": {"300 K": [0.018, 0.18, 1.7, 15], "600 K": [0.014, 0.14, 1.4, 12], "900 K": [0.01, 0.1, 1.0, 9.3]}, "c": {"300 K": [0.021, 0.21, 2.1, 16], "600 K": [0.015, 0.15, 1.5, 12], "900 K": [0.011, 0.11, 1.1, 9.1]}}, "fermi_level_below_the_valence_band_top_eV": {"300 K": [-0.11, -0.05, 0.02, 0.12], "600 K": [-0.3, -0.18, -0.06, 0.09], "900 K": [-0.52, -0.34, -0.16, 0.04]}, "conductivity_mass_in_electron_masses": {"300 K": [1.6, 1.6, 1.7, 2.0], "600 K": [2.1, 2.1, 2.1, 2.4], "900 K": [2.8, 2.8, 2.8, 3.1]}, "seebeck_mass_in_electron_masses": {"300 K": [2.7, 2.7, 2.9, 3.2], "600 K": [3.1, 3.1, 3.1, 3.3], "900 K": [3.2, 3.2, 3.2, 3.2]}, "highest_power_factor_over_relaxation_time_1e10_W_per_m_K2_s": {"300 K": 13, "600 K": 29, "900 K": 36}, "doping_at_that_power_factor_per_cm3": {"300 K": 4e+20, "600 K": 1e+21, "900 K": 1e+21}, "seebeck_coefficient_at_that_power_factor_microvolt_per_K": {"300 K": 133, "600 K": 160, "900 K": 200}, "gap_of_these_bands_eV": 3.55}, "structure": {"cell": {"a": 6.377, "b": 11.155, "c": 5.863}, "sites": [["Na", "8j", 0.1532, 0.3578, 0], ["Zn", "4a", 0, 0, 0.25], ["S", "8j", 0.2136, 0.1116, 0]], "relaxed_in": "r²SCAN", "starting_structure": "a calculated one from the Materials Project"}, "ground_state": {"method": "r²SCAN", "program": "dft", "energy_above_hull_meV_per_atom": 10, "magnetic_order": "none"}, "notes_on_the_results": {"notes": ["The bands are r²SCAN's, corrected by a fit to HSE06's own levels at 54 k-points. Near the edges the fit misses a point that is left out of it by about 5 meV, on average.", "The bands have a gap of 3.55 eV, against a gap of 3.09 eV in r²SCAN with spin–orbit coupling.", "Within 0.3 eV of their top, the valence bands have maxima at Γ (one valley), at Γ (one valley, 0.04 eV lower), at Γ (one valley, 0.15 eV lower) and at a point near k = (0, 0, 0.5) (2 valleys, 0.19 eV lower). Here k is in the reciprocal axes of the conventional cell. Valleys with a barrier of under 15 meV between them count as one.", "The highest power factor is sought among the dopings of 10¹⁷ to 10²¹ per cm³ that give the coefficient the carriers' own sign, and leave the Fermi level within 0.5 eV of the gap. At 900 K it is still rising at one of those limits."]}, "run_times": {"this_property": ["r²SCAN+SOC single point with band energies, 4 runs (10 atoms, 48 k-points): from 6 s (bands at 6 k-points) to 14 s (bands at 65 k-points) on 16 vCPUs (AMD EPYC), summing to 43 s.", "Gaussian-process model of a hybrid's correction to the bands, 3 runs: 1 s each on 4 vCPUs (AMD EPYC), summing to 3 s.", "HSE06+SOC single point with band energies, 2 runs (10 atoms, 16 k-points, light settings): 59 s (bands at 20 k-points) and 71 s (bands at 28 k-points) on 16 vCPUs (AMD EPYC).", "BoltzTraP2, band interpolation and Boltzmann transport (10 atoms, 8 bands, 110 irreducible k-points): 5 s on 4 vCPUs (AMD EPYC).", "BoltzTraP2, band interpolation and search for valleys (10 atoms, 8 bands, 110 irreducible k-points): 3 s on 4 vCPUs (AMD EPYC).", "Together these used 47 vCPU-minutes."]}}